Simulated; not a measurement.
{"formula": "Li3AuHg2In3", "space_group": "P-62m", "property": "optical response and colour of a metal", "method": {"name": "r²SCAN", "program": "dft", "known_error": "In our tests on 21 metals, its reflectance near 633 nm missed the measured one by 4 percentage points in the median, but by 19 to 28 in copper, TiN and AuAl₂, and in an earlier test by 38 in VN."}, "notes": ["The spectrum is that of independent particles, without local fields or spin–orbit coupling. The free electrons' damping isn't calculated, but taken as 0.1 eV. The transitions between bands are smeared by 0.1 eV, and their lifetimes, which would smooth peaks and dips, are left out.", "A reflectance is a flat surface's at normal incidence, and the colour is that of its mirror reflection in daylight. They and ε are means over polarisations. The film is free-standing and has that mean ε, and the sunlight is AM1.5G. The sphere is far smaller than the wavelength, and a value for a range is a mean over photon energy. The dip is the lowest clear local minimum from 390 to 750 nm, and its place is only rough.", "The lowest plasmon is taken as the first energy at which ε₁ rises through zero with an ε₂ under 2, or under 5 if that zero is sharp. The strongest peak of energy loss can lie far higher. Over 8 eV ε₁ often grazes zero, so the plasmon can be many eV wide, and another zero could have counted. Its energy hasn't been tested against measurement."], "structure": {"cell": {"a": 8.021, "c": 3.275}, "sites": [["Li", "3f", 0.3691, 0, 0], ["Au", "1a", 0, 0, 0], ["Hg", "2d", "1/3", "2/3", 0.5], ["In", "3g", 0.7107, 0, 0.5]], "relaxed_in": "r²SCAN", "starting_structure": "a calculated one from the Alexandria database"}, "values": {"unscreened_plasma_energy_of_free_electrons_eV": 5.45, "least_unscreened_plasma_energy_over_polarisations_eV": 5.32, "polarisation_of_plasmon_and_onset": "none, as they are those of the mean ε", "lowest_plasmon_eV": 10.15, "interband_onset_eV": null, "reflectance_percent": {"450 nm": 68, "550 nm": 67, "633 nm": 62, "650 nm": 63}, "permittivity_at_633_nm": {"ε1": -8.7, "ε2": 22}, "dip_in_reflectance": {"wavelength_nm": 620, "reflectance_percent": 62}, "interband_ε2": {"0.5 eV": 55, "0.75 eV": 38, "1 eV": 34, "1.25 eV": 37, "1.5 eV": 32, "2 eV": 21, "3 eV": 13, "5 eV": 3.0}, "plasmonic_quality_−ε1/ε2_at_633_nm": 0.4, "colour_CIELAB": {"L*": 85, "a*": -3, "b*": -2, "C*": 4}, "sunlight_absorbed_by_an_opaque_piece_percent": 31, "daylight_through_a_10_nm_film_percent": 18, "width_of_hyperbolic_range_eV": 0.0, "absorption_of_a_small_sphere_in_water_um2_per_um3": {"400 to 700 nm": 12, "700 to 1350 nm": 4.2}, "mean_interband_ε2_from_800_to_2500_nm": 37}, "ground_state": {"method": "r²SCAN", "program": "dft", "energy_above_hull_meV_per_atom": 0, "magnetic_order": "none"}, "notes_on_the_results": {"notes": ["The free electrons' plasma energy is 5.45 eV (5.5 across c and 5.3 along c). With the transitions between bands, the lowest plasmon lies at 10.15 eV, where the mean ε₁ rises through zero and ε₂, with the free electrons' part, is 0.93.", "The mean ε₂ of the transitions between bands is already over 1 at 0.3 eV, the lowest energy that is looked at, so no onset is given. A clear window, in which it stays under 1 just above the plasmon, is looked for only where the plasmon lies under 5 eV.", "At 633 nm, by axis, ε is −1.4 + 19i across c and −23 + 26i along c. Depending on the polarisation, it reflects 55% across c and 76% along c, a contrast of 22 points by the unrounded values.", "The absorption of a small sphere of it in water has no strong, clear peak between 0.5 and 5 eV, but rises to 178 μm² per μm³ by 5 eV. The sphere's plasmon needs ε₁ near −3.5 and a small ε₂.", "From 2.01 eV to 2.13 eV, ε₁ is negative for one polarisation and positive for another. But to count as hyperbolic it has to be larger in size than ε₂ in both, and no such range is 0.05 eV wide. Within that stretch it comes nearest at 2.08 eV, where ε is 0.87 + 24i across c and −23 + 21i along c."]}, "run_times": {"this_property": ["r²SCAN single point with independent-particle optics (9 atoms, 468 k-points, 110 bands, k·p interpolation between the k-points): 2.0 min on 4 vCPUs (Intel Xeon)."]}}